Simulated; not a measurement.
{"subject": "Diffusion of one Cu adatom on Co(0001) with Cr in a quarter of its top layer", "series": ["Adatoms on Co(0001) with Cr in a quarter of its top layer, in which the adatom changes", "Cu adatoms on Co(0001), with a solute in a quarter of its top layer, in which the solute changes"], "substrate": "The cell has Co₆₀Cr₄ and one adatom, in 10.06 × 10.06 Å at 60°, and is 22.0 Å high. It was cut from the hcp crystal (a = 2.516 Å in RPBE, and r²SCAN+rVV10's c/a of 1.626), with close-packed rows along x, and its lowest 32 atoms are held. The added element's arrangement is a chosen model, p(2×2), and wasn't compared with others, such as mixed, clustered or misfitted ones. In RPBE the slab's moments of over 0.3 μB are of both signs. The clean slab was relaxed in each semilocal method, also from one random shake, which found nothing lower by over 0.02 eV. No other reconstruction was tried, whatever the real face does.", "method": {"RPBE": "Plane-wave PAW in the DFT code, with a cutoff of 420 eV (the middle of a smooth one), 3 × 3 k-points centred on Γ, Gaussian smearing of 0.15 eV extrapolated to zero, and a dipole correction. Spin is collinear, with a free moment. Each site and saddle is converged to 0.03 eV/Å on DFT's own forces, and each saddle's DFT curvature along its path is negative or nearly zero, unless a doubt says otherwise. Forces had an SCF tolerance of 1e-6 eV an atom, which is looser than the default. Each energy had the default, and the program's search for lower electronic states. In a magnetic slab that search keeps the order of the slab's moments.", "r²SCAN+rVV10": "Converged in the same way at its own lattice constant (-2.1%), with a cutoff of 510 eV. RPBE's points didn't give its barriers, so it had a search of its own, from those paths.", "search": "The learned potential PET-OMat-S v1.0.0, corrected to this case's 13 RPBE points, proposed the structures. From 10 unlike places it found 2 sites and traced 1 path between sites, and 5 exchanges with one surface atom, of which DFT followed the lowest if it came within about 0.6 eV of the hops. Every energy here is DFT's, but which sites a saddle joins, and the stability of each point in other directions, rest on that corrected potential. An exchange that DFT didn't follow can still end far below the adatom's lowest site.", "left_out": "The energies have no zero-point or thermal part, and no spin–orbit coupling. The cell is neutral, and the surface has no defects but those named."}, "known_errors": ["No measurement on a strained, capped, alloyed or partly covered metal was compared. Against 87 measured barriers on flat faces, mostly of metals, r²SCAN+rVV10's median error is 26% (0.08 eV), more often too high than too low, which misses our mark of 20%. Between cases that share an adatom or a substrate and differ by over 0.1 eV, it has the right order in 169 of 186 pairs, with a mean error of 47% of the mean difference. The measurements have errors too, and those of different laboratories sometimes differ severalfold. On the 67 that all three have, the median errors are 25% in r²SCAN+rVV10, 26% in PBEsol and 19% in RPBE.", "Against 26 measured adsorption energies of metal atoms, nearly all on metals, r²SCAN+rVV10's median error is 26% (0.53 eV; always guessing the measured median gives 15%), and it binds too strongly in 21. That misses our mark of 10%.", "A harder search from other starts, begun on another potential, was made for 24 random cases of this sort. It changed none of 31 barriers by over 0.03 eV, and 2 more had a value in only one of the searches. Rearranged structures are only met by chance, and it met one over 0.1 eV below the usual search's lowest in 1 of those cases. In one its lowest site was 1.6 eV (20%) higher.", "In 15 random cases on flat metals, two more layers with a finer k-mesh and more vacuum changed barriers by a mean of 0.01 eV (2% of their mean size) and at most 0.03 eV, and adsorption energies by a mean of 0.04 eV (1% or less of their mean size) and at most 0.14 eV. In 1 case the larger cell gave no barrier. In one more the two cells' lowest sites were unlike structures, 2.8 eV apart.", "In 11 random cases on flat metals, a wider cell changed barriers by a mean of 0.01 eV (3% of their mean size) and at most 0.07 eV, and adsorption energies by a mean of 0.04 eV (1% of their mean size) and at most 0.11 eV. In one more the two cells' lowest sites were unlike structures, 1.1 eV apart."], "meanings": "An adsorption energy is from the clean slab and the free atom, and is negative where the atom binds. A barrier for hopping is the highest saddle on the lowest route that was found from the adatom's lowest site to a copy of it, less that site's energy. A structure counts as rearranged, and not as a site, if an atom of the slab has left its place, or if the adatom lies over 2 Å below where it would touch the slab from above (by covalent radii).", "energies_eV": {"barrier for hopping, in the easiest direction": {"RPBE": 0.304, "r²SCAN+rVV10": 0.482}, "adsorption energy": {"RPBE": -2.719, "r²SCAN+rVV10": -3.648}}, "rates_per_second": {"about": "At 25, 100, 250 and 400 °C, for crossing one copy of that saddle from the site that its barrier counts from, by transition-state theory with no tunnelling or recrossing. Every method takes RPBE's prefactors, which treat the adatom alone, on a held slab, as a quantum harmonic oscillator. The prefactors haven't been checked against measurements, and an error of 0.1 eV in a barrier changes a rate 49-fold at 25 °C and 5.6-fold at 400 °C.", "hopping, in the easiest direction": {"prefactor": "2.0e12, 2.0e12, 2.0e12, 2.0e12 (from vibrations of 2.2, 2.2 and 5.3 THz at the site, and 2.5 and 5.3 THz across the saddle)", "RPBE": "1.4e7, 1.6e8, 2.3e9, 1.0e10", "r²SCAN+rVV10": "1.4e4, 6.1e5, 4.5e7, 4.9e8"}}, "routes_in_RPBE": {"barrier for hopping, in the easiest direction": "Routes of this height span the whole plane. On the corrected potential one of them has 2 moves, of 2.9 and 2.9 Å, and advances by (2.5, 4.4) Å."}, "sites_and_saddles_in_RPBE": {"lowest site": {"place": "an hcp hollow (above an atom of the second layer)", "nearest_neighbours_A": "3 Co at 2.43", "height_over_the_clean_slab's_outermost_atom_A": 1.75, "most_displaced_atom_of_the_slab": "Cr, by 0.04 Å", "adatom's_Bader_charge_e": -0.03, "adatom's_Hirshfeld_moment_muB_along_the_top_layer's": 0.04, "change_in_the_work_function_eV": -0.35, "atoms_around_the_adatom_A": "Cu 0.00 0.00 0.00; Co 1.28 -0.74 -1.93; Co 0.00 1.48 -1.93; Co -1.28 -0.74 -1.93; Cr 2.50 1.44 -1.72; Cr 0.00 -2.89 -1.72; Cr -2.50 1.44 -1.72; Co 0.00 0.00 -3.89"}, "saddle of the hop": {"energy_over_the_lowest_site_eV": 0.304, "place": "0.3 Å from a bridge", "nearest_neighbours_A": "1 Co at 2.33, 1 Cr at 2.50", "height_over_the_clean_slab's_outermost_atom_A": 1.87, "most_displaced_atom_of_the_slab": "Cr, by 0.07 Å", "adatom's_Bader_charge_e": -0.06, "adatom's_Hirshfeld_moment_muB_along_the_top_layer's": -0.03, "change_in_the_work_function_eV": -0.36, "adatom's_rough_share_of_the_motion_along_the_path": 0.99, "atoms_around_the_adatom_A": "Cu 0.00 0.00 0.00; Co 0.50 -0.85 -2.11; Cr -0.80 1.38 -1.93; Co -2.00 -0.81 -1.99; Co 1.72 1.33 -1.99; Co -0.78 -3.01 -2.04; Co 3.00 -0.82 -2.04; Cr 1.73 -2.99 -1.88; Co -0.78 -0.09 -4.01; Co -3.30 1.36 -2.04; Co 0.48 3.54 -2.04"}, "other site 1": {"energy_over_the_lowest_site_eV": 0.04, "place": "an fcc hollow (above no atom of the second layer)", "nearest_neighbours_A": "3 Co at 2.44", "height_over_the_clean_slab's_outermost_atom_A": 1.76, "most_displaced_atom_of_the_slab": "Cr, by 0.05 Å", "adatom's_Bader_charge_e": -0.03, "adatom's_Hirshfeld_moment_muB_along_the_top_layer's": 0.03, "change_in_the_work_function_eV": -0.34, "atoms_around_the_adatom_A": "Cu 0.00 0.00 0.00; Co 1.28 0.74 -1.94; Co -0.01 -1.48 -1.94; Co -1.29 0.74 -1.94; Cr 2.49 -1.44 -1.71; Cr -0.01 2.88 -1.71; Cr -2.50 -1.44 -1.71; Co 1.25 -0.73 -3.89; Co -0.01 1.45 -3.90; Co -1.27 -0.73 -3.89"}}, "in_the_other_searches": {"r²SCAN+rVV10": {"lowest site": {"place": "an hcp hollow (above an atom of the second layer)", "nearest_neighbours_A": "3 Co at 2.37", "size_of_the_adatom's_moment_muB": 0.01}, "saddle of the easiest hop": {"place": "0.3 Å from the site atop an atom", "nearest_neighbours_A": "1 Co at 2.20, 1 Cr at 2.65", "size_of_the_adatom's_moment_muB": 0.06}}}, "clean_surface": {"work_function_eV": {"RPBE": 4.63, "r²SCAN+rVV10": 4.86}, "top_layer's_d_band_centre_from_the_Fermi_level_eV": {"RPBE": {"Co": -1.42, "Cr": -0.15}}, "largest_Hirshfeld_moment_of_an_atom_muB": {"RPBE": 3.11, "r²SCAN+rVV10": 3.6}}, "free_atom": {"moment_muB": {"RPBE": 1.0, "r²SCAN+rVV10": 1.0}}, "run_times": ["r²SCAN+rVV10 relaxation of a bulk metal in the DFT code (2 atoms): 14 s on 8 vCPUs (AMD EPYC).", "r²SCAN+rVV10 relaxation of a clean slab (64 atoms): 948 s on 16 vCPUs (AMD EPYC 9755).", "RPBE relaxation of a bulk metal in the DFT code (2 atoms): 13 s on 8 vCPUs (AMD EPYC).", "RPBE relaxation of a clean slab, 2 runs (64 atoms): 103 to 245 s each on 16 vCPUs (AMD EPYC 9755, Intel Xeon 6975P-C).", "search for sites and paths on the learned potential PET-OMat-S v1.0.0 (65 atoms): 170 s on 8 vCPUs (AMD EPYC).", "RPBE single points that steer the search in the DFT code, 3 runs (65 atoms): 89 to 126 s each on 16 vCPUs (AMD EPYC).", "search for sites and paths on the learned potential PET-OMat-S v1.0.0, corrected to the DFT points so far, 4 runs (65 atoms): 128 to 306 s each on 8 vCPUs (AMD EPYC, Intel Xeon).", "RPBE points that settle a minimum, and its search for lower states, in the DFT code, 2 runs (65 atoms): 200 to 270 s each on 16 vCPUs (AMD EPYC, Intel Xeon).", "RPBE points that settle a saddle, and its search for lower states, in the DFT code (65 atoms): 323 s on 16 vCPUs (AMD EPYC).", "RPBE single point of a clean slab, with the search for lower states, in the DFT code (64 atoms): 153 s on 16 vCPUs (AMD EPYC 9R45).", "RPBE states of a free atom in the DFT code (1 atoms): 11 s on 8 vCPUs (AMD EPYC).", "RPBE single points for the adatom's vibrations in the DFT code, 2 runs (65 atoms): 426 to 449 s each on 16 vCPUs (AMD EPYC 9755).", "r²SCAN+rVV10 single point of a clean slab, with the search for lower states, in the DFT code (64 atoms): 364 s on 16 vCPUs (AMD EPYC).", "r²SCAN+rVV10 states of a free atom in the DFT code (1 atoms): 30 s on 8 vCPUs (AMD EPYC).", "r²SCAN+rVV10 points that settle a minimum, and its search for lower states, in the DFT code, 2 runs (65 atoms): 690 to 1,581 s each on 16 vCPUs (Intel Xeon, Intel Xeon 6975P-C).", "r²SCAN+rVV10 points that settle a saddle, and its search for lower states, in the DFT code (65 atoms): 1,630 s on 16 vCPUs (AMD EPYC 9755).", "r²SCAN+rVV10 single points that steer the search in the DFT code, 2 runs (65 atoms): 167 to 231 s each on 16 vCPUs (AMD EPYC, Intel Xeon)."]}